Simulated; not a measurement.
{"formula": "NaBrO3", "space_group": "P2_13", "property": "relaxed structure and ground state", "method": {"name": "LAK", "program": "VASP 6.6.1", "in_general": "The crystal is relaxed with density functional theory in VASP, a plane-wave PAW code, using LAK, a meta-GGA functional, with spin. DFT starts from a learned potential's guess (PET-MAD or PET-OMat) where that lies near the starting structure, and from the starting structure too where the guess goes far. A few collinear magnetic orders are tried wherever a moment survives, and the relaxation keeps the starting symmetry unless such an order lowers it. All this is at 0 K, for perfectly ordered crystals, without zero-point energy, spin–orbit coupling, a Hubbard U or long-range dispersion forces. VASP gives the energies, forces and stresses, and our own optimiser moves the atoms and the cell, with the stress corrected for the finite cutoff."}, "values": {"volume_Å3_per_atom": 14.57, "density_g_per_cm3": 3.44, "formation_energy_eV_per_atom": -0.663, "band_gap_eV": 5.27, "least_direct_gap_eV": 5.27, "magnetic_order": "none"}, "structure": {"cell": {"a": 6.629}, "sites": [["Na", "4a", 0.077, 0.077, 0.077], ["Br", "4a", 0.4042, 0.4042, 0.4042], ["O", "12b", 0.0051, 0.2153, 0.3987]], "relaxed_in": "LAK", "starting_structure": "a measured one from the Crystallography Open Database", "before_relaxation": {"space_group": "P2_13", "cell": {"a": 6.707}, "sites": [["Na", "4a", 0.0775, 0.0775, 0.0775], ["Br", "4a", 0.4067, 0.4067, 0.4067], ["O", "12b", 0.0085, 0.2118, 0.4036]]}}, "measured": ["Measured at an unlisted temperature: a = 6.707 Å (Abrahams and Bernstein, Acta Crystallographica B 33, 3601, 1977; COD 2106225). The relaxed volume is 3.5% smaller. In the measured cell, the relaxed fractional coordinates put every atom within 0.05 Å of its measured place."], "notes_on_the_results": {"notes": ["Relaxed NaBrO₃: space group P2_13, 20 atoms in the primitive cell, 14.57 Å³ per atom, 3.44 g/cm³", "Neighbours: Na has 6 O (3 at 2.37 and 3 at 2.46 Å) [NaO₆ octahedron, angles 82 to 106°]. Br has 3 O at 1.67 Å [BrO₃ trigonal pyramid]. O has 1 Br at 1.67 Å and 2 Na at 2.37 and 2.46 Å.", "Formation energy: −0.663 eV per atom, from bcc Na (space group Im-3m), solid Br₂ (space group Cmce) and O₂ molecules.", "Magnetism: no moments survive from a start with parallel spins.", "Band gap (LAK): 5.27 eV, direct, at a point near k = (0.4, 0, 0). Here k is in the reciprocal axes of the conventional cell."]}, "run_times": {"this_calculation": ["VASP, LAK single point, 2 runs (20 atoms): 4.3 min (3×3×3 k-mesh, spin-polarised, light settings) and 5.0 min (5×5×5 k-mesh) on 4 vCPUs (AMD EPYC).", "The learned potential PET-OMat, finite-difference Hessian to precondition DFT's relaxation (20 atoms): 8 s on 4 vCPUs (AMD EPYC).", "VASP, LAK relaxation (20 atoms, 3×3×3 k-mesh, 4 steps): 4.3 min on 16 vCPUs (AMD EPYC).", "VASP, LAK single point with band energies (20 atoms, 32 k-points, bands at 52 k-points): 4.6 min on 16 vCPUs (Intel Xeon).", "Together these used 3.0 vCPU-hours."]}}